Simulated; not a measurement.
{"formula": "C7H8O3", "space_group": "P-1", "property": "effective masses", "method": {"name": "r²SCAN+rVV10 without spin–orbit coupling or phonons, as the bare bands' conductivity masses, averaged over each edge's carriers at 300 K", "program": "The DFT code and BoltzTraP2 26.3.1"}, "notes": ["A carrier's mass is the harmonic mean over directions.", "The distance to the next band is the least at one k-point, among the states within 0.1 eV of the edge.", "A density-of-states mass gives the effective density of states at 300 K, and can lie under the conductivity mass where a band isn't parabolic.", "Coordinates of k are in the reciprocal axes of the conventional cell.", "The remaining notes are on the crystal's structure and ground state.", "In a crystal of molecules, the gap in r²SCAN+rVV10 was typically 35 to 45% narrower than by G₀W₀ in our tests."], "values": {"electron_mass_mₑ": 12, "electron_masses_by_direction_mₑ": {"at 24° from [1−11]": 7.5, "at 17° from [1−1−1]": 12, "at 20° from [11−1]": 36}, "electron_density_of_states_mass_mₑ": 9.4, "effective_density_of_conduction_states_at_300_K_per_cm3": 7.2e+20, "conduction_bottom_at": "zone-boundary point k = (0.5, 0.5, 0)", "distance_to_the_next_conduction_band_eV": 0.0, "hole_mass_mₑ": 5.4, "hole_masses_by_direction_mₑ": {"at 5° from [10−1]": 2.6, "at 17° from b": 8.1, "at 19° from [1−11]": 22}, "hole_density_of_states_mass_mₑ": 8.6, "effective_density_of_valence_states_at_300_K_per_cm3": 6.3e+20, "valence_top_at": "zone-boundary point k = (0, 0.5, 0.5)", "distance_to_the_next_valence_band_eV": 0.2}, "structure": {"cell": {"a": 7.006, "b": 7.344, "c": 7.529, "alpha": 60.94, "beta": 66.88, "gamma": 74.44}, "sites": [["C", "2i", 0.0365, 0.1857, 0.1775], ["C", "2i", 0.1309, 0.2763, 0.9645], ["C", "2i", 0.1536, 0.7446, 0.1116], ["C", "2i", 0.1696, 0.8769, 0.7393], ["C", "2i", 0.2379, 0.684, 0.2876], ["C", "2i", 0.2589, 0.8401, 0.8987], ["C", "2i", 0.3562, 0.4653, 0.3408], ["H", "2i", 0.1186, 0.1526, 0.2871], ["H", "2i", 0.1096, 0.6878, 0.4279], ["H", "2i", 0.2871, 0.3241, 0.8883], ["H", "2i", 0.2548, 0.3478, 0.3923], ["H", "2i", 0.3404, 0.8002, 0.2379], ["H", "2i", 0.4205, 0.4176, 0.4694], ["H", "2i", 0.4842, 0.4622, 0.2003], ["H", "2i", 0.4899, 0.0444, 0.3196], ["O", "2i", 0.0398, 0.3142, 0.8215], ["O", "2i", 0.2684, 0.9594, 0.5442], ["O", "2i", 0.4484, 0.9, 0.8372]], "relaxed_in": "r²SCAN+rVV10", "starting_structure": "a measured one from the Crystallography Open Database"}, "ground_state": {"method": "r²SCAN+rVV10", "program": "dft", "energy_above_hull_meV_per_atom": 227, "magnetic_order": "none"}, "notes_on_the_results": {"notes": ["The remaining notes are on the crystal's structure and ground state.", "Its volume ends 10% smaller than in the measured structure from which it began. The calculation leaves out thermal and zero-point expansion."], "on_the_method": {"known_error": "We have no test on crystals of molecules or on bands as narrow as its electrons' and holes', whose masses depend strongly on the functional, and whose real carriers often hop as small polarons."}}, "run_times": {"this_property": ["r²SCAN+rVV10 single point with band energies, 6 runs (36 atoms, 36 k-points): from 6 s (bands at 14 k-points) to 22 s (bands at 320 k-points) on 16 vCPUs (AMD EPYC), summing to 79 s.", "BoltzTraP2, band interpolation and Boltzmann transport (36 atoms, 4 bands, 369 irreducible k-points): 8 s on 4 vCPUs (AMD EPYC).", "Together these used 22 vCPU-minutes."]}}